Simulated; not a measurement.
{"formula": "Y2PdAl", "space_group": "P4/mmm", "property": "plasma frequency and Fermi velocity", "method": {"name": "r²SCAN", "program": "The DFT code and BoltzTraP2 26.3.1", "known_error": "In our tests on 28 metals, its plasma frequencies missed the measured ones by 13% in the median and were mostly too high, most of all in the magnets Fe and FeSn, at 1.7 and 2.6 times the measured."}, "notes": ["BoltzTraP2 interpolated the bands from 216 irreducible k-points. The sums over the Fermi surface are at 300 K, without spin–orbit coupling. The plasma frequency is Drude's, unscreened. All electrons are taken to have one mean free path λ, which isn't calculated. Correlations that make electrons heavier are left out."], "values": {"plasma_frequency_eV": 3.65, "rms_fermi_velocity_1e5_m_per_s": 4.9, "resistivity_times_mean_free_path_1e-16_ohm_m2": 19.3, "lowest_plasma_frequency_eV": 3.23, "highest_plasma_frequency_eV": 3.85, "resistivity_times_mean_free_path_along_best_axis_1e-16_ohm_m2": 18.5, "resistivity_times_mean_free_path_along_worst_axis_1e-16_ohm_m2": 21.2}, "structure": {"cell": {"a": 3.55, "c": 7.144}, "sites": [["Y", "2g", 0, 0, 0.2379], ["Pd", "1c", 0.5, 0.5, 0], ["Al", "1d", 0.5, 0.5, 0.5]], "relaxed_in": "r²SCAN", "starting_structure": "a calculated one, made by putting other elements into a structure from the Materials Project or the Crystallography Open Database and relaxing it with the learned potential PET-OMat"}, "ground_state": {"method": "r²SCAN", "program": "dft", "energy_above_hull_meV_per_atom": 45, "magnetic_order": "none"}, "notes_on_the_results": {"notes": ["The plasma frequency is 3.85 eV in the ab plane and 3.23 along c, with a root mean square of 3.65. On their own k-mesh, these sums have 0.48 states per eV and atom at the Fermi level.", "The resistivity times λ is 18.5 × 10⁻¹⁶ Ω m² in the ab plane and 21.2 along c, with a harmonic mean of 19.3."]}, "run_times": {"this_property": ["r²SCAN single point with band energies, 3 runs (4 atoms, 486 k-points): from 8 s (bands at 90 k-points) to 15 s (bands at 320 k-points) on 4 vCPUs (AMD EPYC), summing to 35 s.", "BoltzTraP2, band interpolation and Boltzmann transport, 2 runs (4 atoms): 5 s (4 bands, 90 irreducible k-points) and 7 s (5 bands, 216 irreducible k-points) on 4 vCPUs (Intel Xeon).", "Together these used 3.1 vCPU-minutes."]}}